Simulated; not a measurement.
{"formula": "Li2Cr(CO3)(PO4)", "space_group": "P2_1", "property": "effective masses", "method": {"name": "r²SCAN+U without spin–orbit coupling or phonons, as the bare bands' conductivity masses, averaged over each edge's carriers at 300 K", "program": "The DFT code and BoltzTraP2 26.3.1"}, "notes": ["A carrier's mass is the harmonic mean over directions.", "The distance to the next band is the least at one k-point, among the states within 0.1 eV of the edge.", "The masses are averaged over magnetic domains.", "The moments are held in their order, which a real crystal may have lost at 300 K. Another order, even of nearly the same energy, can halve or double a heavy mass.", "Values are capped at 50 mₑ. A heavier mass is only rough, and the interpolation's noise can make it far too light.", "These masses can depend strongly on the U, and with the same U two codes differed by a quarter in one of our tests. Real carriers in such a crystal may hop as small polarons, which are left out.", "The remaining notes are on the crystal's structure and ground state.", "In our tests on oxides, the gap in r²SCAN with a U missed measured ones by 0.5 eV on average, and was about as often too wide as too narrow.", "r²SCAN+U can choose the wrong magnetic order, or give one to a crystal that really has none."], "caution": "Some of these results are doubtful; see the notes after them.", "structure": {"cell": {"a": 4.977, "b": 6.304, "c": 8.227, "beta": 95.97}, "sites": [["Li", "2a", 0.2086, 0, 0.0999], ["Li", "2a", 0.2642, 0.2806, 0.7221], ["Cr", "2a", 0.2054, 0.4919, 0.3237], ["C", "2a", 0.3261, 0.4923, 0.047], ["P", "2a", 0.2707, 0.9954, 0.4176], ["O", "2a", 0.0738, 0.4901, 0.0782], ["O", "2a", 0.1341, 0.0141, 0.5733], ["O", "2a", 0.1635, 0.8073, 0.3074], ["O", "2a", 0.2094, 0.1838, 0.3009], ["O", "2a", 0.4002, 0.4645, 0.908], ["O", "2a", 0.4216, 0.467, 0.5392], ["O", "2a", 0.4952, 0.5199, 0.1764]], "relaxed_in": "r²SCAN+U (U = 1 eV on Cr)", "starting_structure": "a calculated one from the Materials Project"}, "values": {"electron_mass_mₑ": 18, "electron_masses_by_direction_mₑ": {"along b": 6.3, "at 11° from the normal to the ab plane": "over 50", "at 11° from a": "over 50"}, "electron_density_of_states_mass_mₑ": 15, "effective_density_of_conduction_states_at_300_K_per_cm3": 1.4e+21, "distance_to_the_next_conduction_band_of_its_spin_eV": 0.02, "hole_mass_mₑ": 29, "hole_masses_by_direction_mₑ": {"at 3° from [10−1]": 20, "along b": 22, "at 25° from [101]": "over 50"}, "hole_density_of_states_mass_mₑ": 15, "effective_density_of_valence_states_at_300_K_per_cm3": 1.5e+21, "distance_to_the_next_valence_band_of_its_spin_eV": 0.01}, "ground_state": {"method": "r²SCAN+U", "program": "dft", "energy_above_hull_meV_per_atom": 27, "magnetic_order": "antiferromagnetic"}, "notes_on_the_results": {"notes": ["Electrons: 6.33 mₑ along b, 260 at 11° from the normal to the ab plane and 430 at 11° from a, with a harmonic mean of 18.3. Their density-of-states mass, with all bands and valleys, is 14.8 mₑ. At the edge's own wavevector, the next band of its spin lies 0.10 eV higher. Among the states within 0.1 eV of the edge, that vertical distance falls to about 0.02 eV.", "Holes: 20.3 mₑ at 3° from [10−1], 22.0 along b and 130 at 25° from [101], with a harmonic mean of 29.4. Their density-of-states mass, with all bands and valleys, is 15.3 mₑ. At the edge's own wavevector, the next band of its spin lies 0.14 eV lower. Among the states within 0.1 eV of the edge, that vertical distance falls to about 0.01 eV.", "The magnetic cell is twice as large as the crystal's primitive cell. That folds the bands, so the next band can be the same one, brought from another wavevector."], "on_the_method": {"known_error": "We have no test on magnets or on bands as narrow as its electrons' and holes', whose masses depend strongly on the functional and the U, and whose real carriers often hop as small polarons."}}, "run_times": {"this_property": ["r²SCAN+U single point with band energies, 5 runs (48 atoms, 80 k-points, spin-polarised): from 2.7 min (bands at 1 k-point) to 13 min (bands at 320 k-points) on 16 vCPUs (Intel Xeon), summing to 35 min.", "BoltzTraP2, band interpolation and Boltzmann transport (48 atoms, 16 bands, 261 irreducible k-points): 5 s on 4 vCPUs (AMD EPYC).", "Together these used 9.2 vCPU-hours."]}}